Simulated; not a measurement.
{"formula": "CuMg30NiO32", "space_group": "P4/mmm", "property": "refractive index and optical absorption", "method": {"name": "r²SCAN+U by independent particles, moved to HSE06's gap, without excitons, local fields, phonons or spin–orbit coupling", "program": "dft", "known_error": "We have no test on magnets, and in our tests on 54 other crystals with direct gaps over 1.2 eV, it missed the refractive index measured below the gap by 3% on average."}, "notes": ["The onsets share the error of HSE06's gap. In our tests on 44 magnetic insulators of 3d metals, HSE06 missed the measured gap, mostly an edge of absorption, by 0.7 eV on average, and was usually too wide.", "The remaining notes are on the crystal's structure and ground state.", "r²SCAN binds monovalent Cu in oxides too weakly against divalent Cu and the metal, by about 0.1 eV for each Cu atom in our test against measurement. So it makes Cu₂O unstable against CuO and Cu, though the real one is stable.", "r²SCAN+U can choose the wrong magnetic order, or give one to a crystal that really has none."], "caution": "Some of these results are doubtful; see the notes after them.", "structure": {"cell": {"a": 8.426, "c": 8.375}, "sites": [["Cu", "1a", 0, 0, 0], ["Mg", "1b", 0, 0, 0.5], ["Mg", "1d", 0.5, 0.5, 0.5], ["Mg", "2e", 0, 0.5, 0.5], ["Mg", "2f", 0, 0.5, 0], ["Mg", "4j", 0.25, 0.25, 0], ["Mg", "4k", 0.2499, 0.2499, 0.5], ["Mg", "8s", 0.251, 0, 0.248], ["Mg", "8t", 0.2507, 0.5, 0.2492], ["Ni", "1c", 0.5, 0.5, 0], ["O", "2g", 0, 0, 0.2426], ["O", "2h", 0.5, 0.5, 0.2517], ["O", "4i", 0, 0.5, 0.2512], ["O", "4l", 0.2572, 0, 0], ["O", "4m", 0.2478, 0, 0.5], ["O", "4n", 0.2496, 0.5, 0], ["O", "4o", 0.2499, 0.5, 0.5], ["O", "8r", 0.2498, 0.2498, 0.2498]], "relaxed_in": "r²SCAN+U (U = 2.4 eV on Ni)", "starting_structure": "a calculated one from the Materials Project"}, "values": {"refractive_index_at_long_wavelengths": 1.66, "electronic_permittivity": 2.76, "refractive_index_at_589_nm": 1.68, "refractive_index_at_589_nm_by_polarisation": {"across c": 1.67, "along c": 1.68}, "birefringence_at_long_wavelengths": 0.01, "birefringence_at_589_nm": 0.012, "abbe_number": 70, "onset_of_direct_absorption_at_1_per_μm_eV": 4.45, "onset_above_band_gap_eV": 1.21, "onset_of_direct_absorption_at_10_per_μm_eV": 8.08, "direct_absorption_at_589_nm_per_μm": 0, "efficiency_of_an_ideal_solar_cell_0.5_μm_thick_by_direct_absorption_percent": 0.1}, "ground_state": {"method": "r²SCAN+U", "program": "dft", "energy_above_hull_meV_per_atom": 10, "magnetic_order": "ferrimagnetic", "kind_of_order_is_decided_in_this_method": false}, "notes_on_the_results": {"notes": ["Every transition is moved up by 2.47 eV, which makes the least direct gap 3.24 eV, as in HSE06. That is also its band gap. The calculated cell is nearly 32 copies of a smaller one, whose bands it folds together, so the least direct gap here may be an indirect gap of that smaller cell.", "The transition across r²SCAN+U's least direct gap, at Z in this cell's folded zone, is forbidden or nearly so: its Kane energy 2|p|²/m is under 0.01 eV. No transition at that point up to 3.0 eV higher has a mean Kane energy of 1 eV.", "Direct absorption that is under 1 per μm, but can still matter in a thick piece, begins at the least direct gap of 3.24 eV.", "Some polarisation reaches 1 per μm at 4.43 eV, but from 4.61 to 4.87 eV none does, and only at 4.91 eV do they all. By axis, it is first reached at 4.43 eV across c and 4.88 eV along c. In between, the strongest absorption falls back to 0.00 per μm, at 4.76 eV.", "Up to 10 eV, the mean ε₂, smoothed by 0.1 eV, has a peak of 0.33 at 5.7 eV.", "The shift exceeds the gap that it corrects, so the strength of the absorption near the edge is uncertain. Where that absorption is strong, the index is uncertain too, even at long wavelengths. In a magnet one shift for all transitions is crude, and those within an ion's own shell, which colour many such crystals, are missing.", "A weaker band lies below the main absorption, and the onset at 1 per μm may be either's.", "The remaining notes are on the crystal's structure and ground state.", "The magnetic order is undecided, since the lowest states are too close to rank with confidence.", "The crystal has moments on Cu, which has no U, and in our tests on such compounds the gap in r²SCAN+U was typically a third of HSE06's."]}, "run_times": {"this_property": ["HSE06 single point with band energies (64 atoms, 8 k-points, bands at 3 k-points, spin-polarised): 63 s on 32 vCPUs (Intel Xeon).", "r²SCAN+U single point with independent-particle optics (64 atoms, 150 k-points, 419 bands, k·p interpolation between the k-points, spin-polarised): 6.8 min on 16 vCPUs (Intel Xeon).", "r²SCAN+U single point with independent-particle optics (64 atoms, 150 k-points, 1 k-point for the optics, 81 empty bands, spin-polarised): 3.7 min on 16 vCPUs (Intel Xeon).", "Together these used 3.3 vCPU-hours."]}}